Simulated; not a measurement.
{"formula": "Ca2CePaP4", "space_group": "P2/m", "property": "relaxed structure and formation energy", "method": {"name": "r²SCAN", "program": "dft", "known_error": "On compounds of Pa to Cm in our tests, with or without rVV10, it missed over 50 measured formation enthalpies by 0.07 to 0.08 eV per atom and 147 volumes by 2.2% on average. Its competing phases and elements may have used any of our builds. Put on one zero, their energies agreed within 0.13 meV per atom in nine of ten, but about one magnetic run in fifty ended in another state."}, "notes": ["A learned potential took the relaxation's first steps, and DFT finished it. No distortion of lower symmetry was looked for, except any that an order of spins or orbitals brings, so the crystal may be unstable against one.", "The values with spin–orbit coupling rest on a further run, with no atom moved and the spins started along c. All the others leave it out. With Pa to Cm we haven't tested the coupling's effect on the formation energy against measurement, and it can differ much between functionals and between programs.", "The hull is built from a list of measured and predicted phases of these elements, in the same method. Most of those were relaxed by a learned potential and then loosely by DFT, which in a few left the potential's cell as it was.", "In our tests the cohesive energies of Th to Cm missed by up to 1 eV per atom.", "The states at the Fermi level are averaged over about 0.1 eV.", "A label such as Ca1 counts that element's sites, in the structure's order.", "Through its 6 P, Ca1 shares edges with 6 Ca, 4 Ce and 2 Pa, and corners with 6 Pa. Through its 6 P, Ca2 shares edges with 6 Ca, 2 Ce and 4 Pa, and corners with 6 Ce. Through its 6 P, Ce shares edges with 6 Ca, 2 Ce and 4 Pa, and corners with 6 Ca. Through its 6 P, Pa shares edges with 6 Ca, 4 Ce and 2 Pa, and corners with 6 Ca.", "Our list of phases has no other structure of this formula, so none was compared.", "Few compounds of Pa have been made, so a missing competing phase is likelier than usual.", "r²SCAN leaves the 4f electron of trivalent Ce at the Fermi level, which can make an insulator a metal. A partly filled 4f shell has several states in r²SCAN, and a calculation can end in one that is up to 0.1 eV per atom above the lowest.", "Protactinium has no stable isotope, so this crystal is radioactive.", "DFT can miss strong correlation in the 5f bands of protactinium, so the real states at the Fermi level may be quite different.", "r²SCAN can give a metal moments that are too large, or that the real one lacks, and can choose the wrong order.", "The moment on Ce is the spin alone, without the orbital moment, which opposes the spin and is usually larger."], "caution": "Some of these results are doubtful; see the notes after them.", "values": {"formation_energy_eV_per_atom": -1.532, "energy_above_hull_meV_per_atom": 22, "cohesive_energy_eV_per_atom": 5.04, "band_gap_eV": 0.0, "states_at_fermi_level_per_eV_per_atom": 0.39, "unenhanced_sommerfeld_coefficient_mJ_per_K2_per_mol_of_atoms": 0.93, "density_g_per_cm3": 4.84, "volume_Å3_per_atom": 24.67, "magnetic_order": "ferromagnetic", "kind_of_order_is_decided_in_this_method": false, "net_moment_μB_per_formula_unit": 0.92, "formation_energy_with_spin_orbit_eV_per_atom": -1.541, "band_gap_with_spin_orbit_eV": 0.0, "states_at_fermi_level_with_spin_orbit_per_eV_per_atom": 0.43, "dimensions_of_bonding": 3, "is_polar": false, "nearest_neighbours_Å": {"Pa–P": 2.76, "Ce–P": 2.9, "Ca–P": 2.92}, "neighbours": {"Ca1": "6 P (4 at 3.02 and 2 at 3.06 Å) [CaP₆ octahedron, angles 86 to 94°]", "Ca2": "6 P (2 at 2.92 and 4 at 2.93 Å) [CaP₆ octahedron, angles 86 to 94°]", "Ce": "6 P (4 at 2.90 and 2 at 2.91 Å) [CeP₆ octahedron, angles 84 to 96°]", "Pa": "6 P (2 at 2.76 and 4 at 2.81 Å) [PaP₆ octahedron, angles 85 to 95°]", "P1": "1 Pa at 2.76 Å, 2 Ce at 2.90 Å and 3 Ca (2 at 2.93 and 1 at 3.06 Å)", "P2": "2 Pa at 2.81 Å, 1 Ce at 2.91 Å and 3 Ca (1 at 2.92 and 2 at 3.02 Å)"}, "lowest_mixture_of_other_formulas": [{"formula": "Ca2PaP3", "space_group": "C2/m", "share_of_atoms": 0.75, "formation_energy_eV_per_atom": -1.483, "structure_is_from": "Alexandria"}, {"formula": "CeP", "space_group": "Fm-3m", "share_of_atoms": 0.25, "formation_energy_eV_per_atom": -1.767, "structure_is_from": "the Materials Project"}], "energy_above_that_mixture_meV_per_atom": 22}, "structure": {"cell": {"a": 7.073, "b": 4.137, "c": 7.161, "beta": 109.58}, "sites": [["Ca", "1a", 0, 0, 0], ["Ca", "1f", 0, 0.5, 0.5], ["Ce", "1e", 0.5, 0.5, 0], ["Pa", "1g", 0.5, 0, 0.5], ["P", "2m", 0.2659, 0, 0.7404], ["P", "2n", 0.2693, 0.5, 0.268]], "relaxed_in": "r²SCAN", "before_relaxation": {"source": "a calculated one from the Alexandria database", "space_group": "P2/m", "cell": {"a": 7.038, "b": 4.113, "c": 7.125, "beta": 109.65}, "sites": [["Ca", "1a", 0, 0, 0], ["Ca", "1f", 0, 0.5, 0.5], ["Ce", "1e", 0.5, 0.5, 0], ["Pa", "1g", 0.5, 0, 0.5], ["P", "2m", 0.2676, 0, 0.7457], ["P", "2n", 0.2701, 0.5, 0.2653]]}}, "notes_on_the_results": {"notes": ["The formation energy is relative to fcc Ca, fcc Ce, tetragonal Pa and black P (measured enthalpies usually start from red P or else from white P, which lies higher).", "The magnetic order is undecided, since the lowest states are too close to rank with confidence."]}, "run_times": {"relaxation_and_ground_state": ["The learned potential PET-MAD, first guess at the structure, which DFT may not use (8 atoms): 18 s on 4 vCPUs (AMD EPYC).", "r²SCAN single point, 2 runs (8 atoms): 12 s (54 k-points, spin-polarised) and 15 s (240 k-points, light settings) on 4 vCPUs (Intel Xeon).", "r²SCAN single point, 16 runs (spin-polarised): from 6 s (8 atoms, 240 k-points, light settings) to 32 s (16 atoms, 5×5×5 k-mesh, light settings) on 16 vCPUs, summing to 4.9 min.", "r²SCAN relaxation (8 atoms, 224 k-points, spin-polarised, 5 steps): 34 s on 16 vCPUs (Intel Xeon).", "r²SCAN single point with band energies, 3 runs (8 atoms, 432 k-points, spin-polarised): from 33 s (bands at 11 k-points) to 46 s (bands at 36 k-points) on 16 vCPUs (Intel Xeon), summing to 1.9 min.", "r²SCAN single point with density of states (8 atoms, 96 k-points, 768-point k-mesh for the density of states, spin-polarised): 34 s on 16 vCPUs (Intel Xeon).", "r²SCAN+SOC single point with density of states (8 atoms, 96 k-points, 768-point k-mesh for the density of states): 74 s on 16 vCPUs (Intel Xeon).", "Together these used 2.5 vCPU-hours."]}}